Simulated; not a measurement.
{"material": "amorphous SiO₂/largely crystalline HfO₂ with an oxide layer of 50% Dy and 50% Sn", "family": "dipole layers between amorphous silica and largely crystalline hafnia", "design": {"dopant": "Sn", "codopant": "Dy", "share": 50}, "added_cations_1e14_per_cm2": {"Dy": 3.63, "Sn": 3.63}, "method": "Learned potentials made this structure. NEP89 quenched the two films, and PET-MAD relaxed them, and then, with every mass set to 25 u, melted the middle of the stack at 5000 K, held it at 3200 K for 4.5 ps, cooled it to 1400 K in 9 ps and then to 100 K, and relaxed it. r²SCAN in our DFT code at 500 eV (PAW, Γ point, dipole correction) then relaxed it for up to 12 steps, towards 0.12 eV/Å. Atoms tagged 0 stayed where the potentials put them, and those tagged 2 moved as one body. The undoped stacks' and crystalline oxides' values were calculated beforehand in our DFT code, with the same PAW files. A threshold shift is the vacuum step of a blank, which is the same stack with a layer of HfO₂, less this stack's. The learned potential is poor for open 4f shells, so it melted Y in place of Dy, and only the DFT relaxation tells the two apart. There Dy is trivalent, with its 4f electrons held in the core, so their levels are left out of the gap.", "check_against_measurements": "This method missed its check: for six elements, differences between mean shifts were 0.32 V off, where 0.25 was allowed and predicting no change gives 0.44. That supports a large change's direction, and not its size. The other quantities are unchecked. Measured with Dy alone, in other stacks: about −0.25 V from a 1 nm cap, of which an unknown share reached the interface (Van Elshocht et al., Journal of Vacuum Science and Technology B 27, 209, 2009). No measured shift was compared for Sn.", "limits": "There is no silicon channel, gate metal or fixed charge, and the layer was put at the interface by hand. The potentials have no explicit long-range electrostatics. PET-MAD's energies favour large dipoles more than r²SCAN's do, so it probably exaggerates differences between layers. The slab's free faces can set its gap. The melt's height is fixed by an assumed volume for each oxide, which the added thickness mostly repeats.", "note": "This is one small glass. Its step scatters from glass to glass by 0.6 to 1.2 V, depending on the layer, so only the mean of many is a prediction. A state's shares are as our DFT code divides it among the atoms, and another division would give other shares.", "caution": "Some of these results are doubtful; see the notes after them.", "zero_of_the_shifts": "The blank only adds HfO₂ to HfO₂, which should shift nothing, yet its vacuum step lies 0.26 ± 0.05 V from that of the stack with no layer, for an unknown cause. So the zero of these shifts is unsure by about that much, and those from the blank were mostly more negative than the measured ones. This layer's mean shift is negative from the blank and positive from the stack with no layer, so the calculation doesn't show which way it moves a threshold.", "threshold_shift_of_all_cells_V": {"mean": -0.231, "standard_error": 0.069, "cells": 121, "mean_from_the_stack_with_no_layer": 0.03}, "r2SCAN": {"vacuum_step_hafnia_less_silica_eV": -2.644, "slab_gap_eV": 1.762, "highest_filled_state_shares": {"O": 0.95, "Si": 0.05, "Hf": 0.0, "Sn": 0.0, "Dy": 0.0}, "lowest_empty_state_shares": {"O": 0.57, "Si": 0.0, "Hf": 0.09, "Sn": 0.32, "Dy": 0.03}, "threshold_shift_V": 1.354, "largest_force_left_eV_per_angstrom": 0.927, "dopants": {"Dy": {"effective_coordination_number": 4.87, "oxygen_bond_angstrom": 2.235, "share_of_its_oxygens_on_Si": 0.21, "share_of_its_oxygens_on_Hf": 0.74}, "Sn": {"effective_coordination_number": 5.17, "oxygen_bond_angstrom": 2.048, "share_of_its_oxygens_on_Si": 0.13, "share_of_its_oxygens_on_Hf": 0.78}}, "Si_O_Si_bridges": 46, "oxygens_on_one_Si": 5, "O_O_bonds": 0}, "structure_from_the_learned_potentials": {"cell_angstrom": [10.5, 10.5, 29.0], "elements": "O O O Si O Si Si Si Si O O O Si O O Si O O Si O Si O O Si O Si O Si O Si O O O O O Si O O Si O Si O O O O O O Si O O O O O O O Si O Si Si Si Si O Si O O O O O Si O O O O Hf O Hf Hf O O O O O O O O O Hf Hf O O O Hf O Hf O O O O Hf O Hf O O O Hf O Hf Hf O O O O Hf Hf Hf O Hf Hf O Hf O O O Hf Hf Hf O O O Hf O Hf O O O O O O O O Hf O O O O O Sn O O O O Sn Dy O O Dy O O Dy O Dy O O O Sn Sn", "tags": "1010011110010111110000110000100011111101010100100001000111101011010101002212212212222111212111222221221121112122122111121111221212211121211112221111111111111111111111", "positions_angstrom": [[3.023, 5.54, 9.916], [8.64, 5.703, 7.402], [2.342, 9.8, 8.966], [5.654, 4.928, 6.592], [6.681, 10.021, 8.701], [5.894, 0.887, 8.946], [0.698, 4.163, 11.883], [4.194, 5.665, 11.006], [1.747, 4.917, 9.116], [6.353, 4.644, 8.038], [8.553, 8.902, 7.283], [0.875, 2.58, 12.225], [1.719, 0.686, 8.383], [8.263, 0.616, 11.826], [1.37, 3.218, 18.143], [9.43, 10.052, 11.383], [4.631, 0.544, 9.945], [0.426, 0.125, 11.62], [2.967, 1.622, 5.814], [2.766, 3.223, 5.503], [8.082, 9.222, 8.781], [2.188, 3.916, 7.872], [7.424, 7.78, 9.329], [1.418, 1.347, 11.295], [8.873, 7.211, 5.255], [7.969, 4.474, 8.249], [9.904, 9.843, 5.242], [2.728, 4.519, 6.456], [7.418, 5.734, 11.995], [0.227, 0.651, 5.784], [0.451, 7.987, 6.624], [4.494, 1.259, 5.32], [7.552, 3.131, 12.003], [9.211, 9.784, 9.77], [8.36, 4.461, 9.809], [3.561, 8.89, 8.283], [1.38, 1.595, 9.689], [6.161, 8.223, 11.502], [8.563, 2.838, 5.861], [2.945, 3.455, 15.163], [8.208, 5.837, 5.831], [6.854, 1.814, 9.891], [2.876, 1.287, 7.408], [5.684, 1.24, 12.208], [8.455, 3.114, 7.474], [5.592, 3.574, 5.726], [1.663, 5.038, 12.853], [9.53, 8.482, 6.07], [0.432, 0.506, 7.399], [6.58, 5.996, 5.784], [1.726, 0.815, 5.121], [4.592, 8.295, 9.445], [4.114, 5.325, 6.718], [0.811, 6.047, 8.41], [7.326, 1.817, 5.445], [5.95, 7.606, 9.956], [4.198, 9.578, 12.395], [4.379, 0.495, 11.56], [4.912, 8.148, 12.584], [1.43, 6.865, 7.158], [7.095, 1.691, 11.489], [1.761, 5.754, 6.007], [8.217, 4.498, 11.437], [0.903, 4.229, 10.286], [8.563, 4.352, 5.175], [5.532, 6.054, 10.196], [5.712, 1.647, 7.559], [4.424, 9.624, 7.193], [5.797, 2.002, 5.988], [9.298, 8.73, 12.243], [2.737, 7.598, 7.789], [9.898, 2.016, 5.48], [8.158, 3.037, 22.065], [9.631, 10.036, 23.45], [4.054, 10.274, 17.97], [9.633, 3.036, 23.45], [1.794, 8.286, 22.347], [9.299, 9.911, 18.041], [0.427, 4.784, 23.817], [2.907, 6.536, 22.062], [9.476, 1.353, 16.378], [5.628, 6.538, 21.868], [8.486, 1.287, 23.878], [3.235, 4.786, 23.876], [8.156, 6.539, 22.066], [6.737, 1.296, 20.257], [5.402, 2.924, 19.765], [0.222, 10.284, 16.582], [0.426, 8.286, 23.82], [6.613, 6.727, 18.223], [5.627, 10.036, 21.869], [5.34, 10.12, 19.812], [3.913, 3.044, 18.039], [0.154, 6.59, 19.746], [0.381, 3.035, 21.862], [5.675, 1.286, 23.825], [2.909, 3.036, 22.061], [8.487, 8.288, 23.879], [4.381, 3.035, 23.452], [1.391, 9.921, 18.237], [7.044, 1.287, 22.354], [3.234, 1.287, 23.875], [3.944, 6.879, 12.177], [6.82, 4.843, 16.604], [7.046, 4.787, 22.352], [4.301, 8.272, 19.746], [6.122, 6.727, 15.876], [0.113, 9.931, 19.822], [0.378, 10.035, 21.863], [6.575, 2.698, 18.088], [0.379, 6.536, 21.863], [8.488, 4.789, 23.877], [5.28, 6.469, 19.76], [7.042, 8.287, 22.355], [1.796, 4.784, 22.347], [1.49, 1.301, 20.089], [7.857, 8.38, 18.484], [2.678, 1.281, 18.408], [5.665, 1.159, 15.762], [4.378, 10.036, 23.453], [1.423, 6.363, 18.168], [0.189, 5.054, 15.634], [1.768, 1.088, 16.454], [9.832, 6.711, 15.97], [1.795, 1.286, 22.346], [9.632, 6.536, 23.449], [1.455, 8.273, 20.216], [5.676, 4.785, 23.822], [9.49, 1.317, 19.71], [4.379, 6.535, 23.452], [5.63, 3.035, 21.868], [8.215, 1.401, 18.137], [4.054, 6.131, 18.054], [4.152, 1.299, 19.951], [3.234, 8.286, 23.874], [4.212, 4.673, 20.109], [0.426, 1.287, 23.817], [6.711, 10.232, 18.256], [9.123, 3.271, 18.097], [6.777, 8.396, 20.202], [10.497, 3.158, 19.743], [2.906, 10.036, 22.062], [8.155, 10.037, 22.066], [5.674, 8.286, 23.827], [4.55, 8.148, 16.402], [4.902, 5.297, 14.935], [2.745, 4.744, 18.665], [9.139, 6.621, 17.868], [2.943, 1.177, 11.818], [9.686, 4.618, 12.16], [6.727, 4.74, 20.042], [5.545, 9.882, 16.488], [7.811, 7.478, 12.961], [9.432, 4.939, 19.878], [1.444, 4.758, 20.244], [2.944, 8.124, 18.062], [9.425, 8.242, 19.881], [4.31, 4.357, 11.969], [5.228, 3.244, 16.209], [8.101, 6.659, 15.017], [0.833, 3.069, 15.926], [5.736, 7.857, 13.963], [0.27, 8.478, 15.766], [7.14, 8.571, 16.443], [3.422, 4.708, 13.703], [7.884, 4.871, 18.35]]}, "structure_after_r2SCAN": {"cell_angstrom": [10.5, 10.5, 29.0], "elements": "O O O Si O Si Si Si Si O O O Si O O Si O O Si O Si O O Si O Si O Si O Si O O O O O Si O O Si O Si O O O O O O Si O O O O O O O Si O Si Si Si Si O Si O O O O O Si O O O O Hf O Hf Hf O O O O O O O O O Hf Hf O O O Hf O Hf O O O O Hf O Hf O O O Hf O Hf Hf O O O O Hf Hf Hf O Hf Hf O Hf O O O Hf Hf Hf O O O Hf O Hf O O O O O O O O Hf O O O O O Sn O O O O Sn Dy O O Dy O O Dy O Dy O O O Sn Sn", "tags": "1010011110010111110000110000100011111101010100100001000111101011010101002212212212222111212111222221221121112122122111121111221212211121211112221111111111111111111111", "positions_angstrom": [[2.992, 5.54, 9.828], [8.64, 5.703, 7.402], [2.194, 9.742, 8.957], [5.654, 4.928, 6.592], [6.681, 10.021, 8.701], [5.473, 0.576, 8.757], [0.54, 4.178, 11.787], [4.213, 5.57, 10.84], [1.716, 4.898, 9.08], [6.353, 4.644, 8.038], [8.553, 8.902, 7.283], [0.83, 2.627, 12.291], [1.719, 0.686, 8.383], [8.056, 0.56, 11.699], [0.743, 3.196, 17.901], [9.283, 10.044, 11.388], [4.347, 0.351, 10.034], [0.228, 0.223, 11.718], [2.967, 1.622, 5.814], [2.766, 3.223, 5.503], [8.082, 9.222, 8.781], [2.188, 3.916, 7.872], [7.421, 7.756, 9.319], [1.324, 1.324, 11.343], [8.873, 7.211, 5.255], [7.969, 4.474, 8.249], [9.904, 9.843, 5.242], [2.728, 4.519, 6.456], [7.269, 5.61, 12.065], [0.227, 0.651, 5.784], [0.451, 7.987, 6.624], [4.494, 1.259, 5.32], [7.343, 3.01, 11.894], [9.234, 9.706, 9.786], [8.306, 4.443, 9.818], [3.508, 8.889, 8.432], [1.376, 1.557, 9.741], [6.096, 8.164, 11.469], [8.563, 2.838, 5.861], [2.796, 3.39, 14.674], [8.208, 5.837, 5.831], [6.37, 1.655, 9.847], [2.876, 1.287, 7.408], [5.509, 1.1, 12.275], [8.455, 3.114, 7.474], [5.592, 3.574, 5.726], [1.433, 5.104, 12.78], [9.53, 8.482, 6.07], [0.432, 0.506, 7.399], [6.58, 5.996, 5.784], [1.726, 0.815, 5.121], [4.501, 8.135, 9.522], [4.114, 5.325, 6.718], [0.811, 6.047, 8.41], [7.326, 1.817, 5.445], [5.948, 7.555, 9.92], [4.003, 9.43, 12.388], [4.199, 0.388, 11.622], [4.81, 8.059, 12.49], [1.43, 6.865, 7.158], [6.815, 1.575, 11.358], [1.761, 5.754, 6.007], [8.029, 4.387, 11.42], [0.836, 4.197, 10.225], [8.563, 4.352, 5.175], [5.576, 5.979, 10.119], [5.712, 1.647, 7.559], [4.516, 9.924, 7.76], [5.797, 2.002, 5.988], [9.17, 8.778, 12.335], [2.737, 7.598, 7.789], [9.898, 2.016, 5.48], [7.287, 3.105, 21.749], [8.761, 10.104, 23.133], [3.396, 10.423, 17.502], [8.763, 3.104, 23.133], [0.924, 8.354, 22.03], [8.69, 9.837, 17.681], [-0.443, 4.852, 23.501], [2.037, 6.604, 21.746], [8.663, 1.189, 15.948], [4.758, 6.606, 21.552], [7.616, 1.355, 23.562], [2.364, 4.854, 23.56], [7.285, 6.607, 21.75], [5.817, 1.36, 20.006], [4.607, 3.009, 19.459], [-0.434, 10.3, 16.188], [-0.444, 8.355, 23.504], [5.864, 6.813, 17.904], [4.757, 10.104, 21.552], [4.554, 10.211, 19.478], [3.275, 3.156, 17.652], [-0.65, 6.644, 19.458], [-0.49, 3.103, 21.545], [4.805, 1.354, 23.509], [2.039, 3.104, 21.745], [7.616, 8.356, 23.562], [3.511, 3.103, 23.136], [0.736, 10.1, 17.883], [6.174, 1.355, 22.037], [2.363, 1.355, 23.559], [3.911, 6.72, 12.092], [6.37, 4.876, 16.367], [6.176, 4.855, 22.036], [3.478, 8.399, 19.299], [5.818, 6.79, 15.688], [-0.617, 9.999, 19.464], [-0.492, 10.103, 21.546], [5.953, 2.863, 17.913], [-0.492, 6.605, 21.547], [7.617, 4.857, 23.561], [4.475, 6.604, 19.409], [6.172, 8.356, 22.039], [0.926, 4.853, 22.03], [0.673, 1.351, 19.792], [7.162, 8.417, 18.26], [1.922, 1.391, 18.044], [5.58, 1.254, 15.77], [3.508, 10.104, 23.136], [0.569, 6.443, 17.768], [-0.008, 4.964, 15.35], [1.024, 1.216, 15.978], [9.684, 6.583, 16.045], [0.925, 1.355, 22.03], [8.761, 6.605, 23.133], [0.646, 8.32, 19.873], [4.805, 4.854, 23.506], [8.686, 1.304, 19.261], [3.508, 6.603, 23.136], [4.76, 3.103, 21.552], [7.509, 1.412, 17.562], [3.211, 6.244, 17.742], [3.312, 1.38, 19.573], [2.363, 8.354, 23.558], [3.42, 4.766, 19.771], [-0.444, 1.355, 23.501], [6.049, 10.254, 18.052], [8.464, 3.274, 17.736], [5.925, 8.405, 19.911], [9.76, 3.109, 19.383], [2.036, 10.105, 21.746], [7.285, 10.105, 21.749], [4.804, 8.354, 23.511], [4.016, 8.211, 16.057], [4.52, 5.408, 14.804], [1.97, 4.801, 18.321], [8.443, 6.613, 17.736], [2.779, 1.088, 11.985], [9.52, 4.479, 12.133], [5.929, 4.848, 19.772], [4.999, 9.933, 16.198], [7.729, 7.401, 12.967], [8.667, 4.897, 19.638], [0.661, 4.87, 19.903], [2.236, 8.246, 17.492], [8.631, 8.324, 19.685], [4.193, 4.237, 11.769], [4.781, 3.306, 15.967], [7.926, 6.701, 15.046], [0.674, 3.061, 14.853], [5.626, 7.786, 13.853], [-0.031, 8.431, 15.63], [6.625, 8.67, 16.207], [3.29, 4.87, 13.408], [7.206, 4.811, 18.169]]}, "notes_on_the_results": {"known_limit": "Where our DFT code holds a lanthanide's 4f shell in the core, it uses pslibrary's PAW files with an added f projector. That projector was set by agreement with VASP, so a repeat in VASP isn't wholly independent. "}, "run_times": ["melt and quench of 2 cells with the learned potential PET-MAD, 64 runs (166 atoms): 2,540 to 7,335 s each on 4 vCPUs (AMD EPYC, Intel Xeon).", "r²SCAN relaxation in our DFT code, 127 runs (166 atoms): 110 to 2,167 s each on 16 vCPUs (AMD EPYC, Intel Xeon).", "HSE06 single point in our DFT code, 3 runs (166 atoms): 571 to 743 s each on 16 vCPUs (AMD EPYC)."]}